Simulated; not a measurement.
{"reaction": "SnCl3(iPr-amd) → SnCl3 + iPr-amd", "what": "Loss of iPr-amd from trichloro(N,N'-diisopropylacetamidinato)tin as a radical, in the gas", "ligands": {"iPr-amd": "N,N'-diisopropylacetamidinato"}, "about": "Each species is calculated as one uncharged molecule in vacuum, in its lowest form found, whatever its form in a real solid, liquid or vapour. Molecules are chosen to fill series, and some have never been made.", "series": ["Loss of iPr-amd from MCl3(iPr-amd) as a radical, in the gas", "Loss of X from SnCl3X as a radical, in the gas"], "method": {"program": "The DFT code, in Gaussian basis sets, with all electrons and scalar relativity (X2C).", "structures": "Shapes, conformers and spins were searched with the learned potential OrbMol-v2. The lowest few of each spin were then relaxed in PBE0-D3(BJ), which also gave the harmonic vibrations. That used x2c-TZVPPall on C and H, and the energies' basis on other atoms.", "energies": "Single points on those structures, each with a search for lower electronic states, in x2c-TZVPPall (quadruple zeta from K on) with added diffuse functions, and with no counterpoise correction. Open shells are unrestricted, and so is a singlet where that lowers it. Each species has the spin that is lowest in ωB97M-V, which is the main method. ωB97M(2) is a double hybrid.", "CCSD(T)": "On restricted Hartree–Fock orbitals, in x2c-TZVPPall, plus MP2's change on going to x2c-QZVPPall with added diffuse functions. Hf to Hg instead have cc-pwCVTZ-PP and cc-pwCVQZ-PP, with core potentials. The valence is correlated, with any shells just under it, and the rest is frozen. It isn't extrapolated to a complete basis.", "thermal_terms": "An ideal gas at 1 bar, of rigid rotors with PBE0-D3(BJ)'s unscaled harmonic vibrations. The entropy of modes under about 100 cm⁻¹ is damped by Grimme's formula. Only one conformer counts, so entropies and free energies of floppy molecules are rough. All the methods share these terms, and the spin–orbit shift.", "charges_and_bond_orders": "Intrinsic charges and spin populations come from the DFT code's own form of intrinsic atomic orbitals, and bond orders are Wiberg–Mayer indices in similar orbitals.", "spin_orbit_coupling": "Its shift is that of self-consistent two-component PBE0, in a triple-zeta basis with spin–orbit core potentials on heavy atoms. A light degenerate radical has its first-order lowering instead, and a free F, Cl or Br atom has its hydride's shift plus that lowering (an atom's from the DFT code's built-in PBE atom)."}, "check_against_measurements": "This reaction counts as unchecked, as the check had too few cases like it. On 36 measured main-group bond enthalpies (nearly all to H, halogens or alkyls, and none of them to Ga or In), ωB97M-V is off by a mean of 10 kJ/mol (3.1%), and passes the marks that were set beforehand.", "check_of_the_search": "Of 139 random reactions that were searched again, with 2.5 times the effort and other random starts, 0 of 263 species and 2 of 32 saddles came out over 4 kJ/mol lower. The largest fall in a barrier was 41 kJ/mol (13%). The reaction enthalpies moved by a mean of 0.1 kJ/mol (0.04%). That leaves out 1 whose repeat hadn't ended.", "products_less_reactants": {"enthalpy_at_298_K_kJ_per_mol": {"ωB97M-V": 328.8, "PBE0-D3(BJ)": 315.7, "r²SCAN-D4": 301.2, "ωB97M(2)": 342.9, "CCSD(T)": 337.8}, "agreement": "The 5 values agree on its sign. They span 42 kJ/mol, or 13% of ωB97M-V's.", "its_parts_kJ_per_mol": {"ωB97M-V electronic energy": 341.5, "spin–orbit shift": -0.3, "PBE0-D3(BJ) zero-point energy": -12.4, "heating to 298 K": 0.1}, "PBE0-D3(BJ)_entropy_at_298_K_J_per_mol_K": 210, "ωB97M-V_Gibbs_energy_at_1_bar_kJ_per_mol": {"298 K": 266, "500 K": 222, "700 K": 178}, "D3(BJ)_dispersion's_part_of_PBE0's_value_kJ_per_mol": 31.4}, "the_broken_bond_in_PBE0-D3(BJ)": {"ligand": "iPr-amd", "binds": "by 2 of its 2 possible donor atoms", "distances_Å": {"Sn–N": [2.122, 2.196]}, "sum_of_those_bonds'_orders": 0.99, "ligand's_intrinsic_charge_e": -0.16, "ligand's_Bader_charge_e": -0.4, "electronic_energy_to_part_the_unrelaxed_fragments_kJ_per_mol": 378, "their_relaxation_afterwards_kJ_per_mol": {"the rest": -11, "the ligand": -41}}, "ceilings_on_the_rate": {"method": "A rough ceiling, as no path was searched: the equilibrium constant, times the rate at which the two products would rejoin if every collision of hard spheres 5 Å across did so, and at most kT/h. A barrier to rejoining, a change of spin or the need to line up makes the real rate lower, perhaps by powers of ten. It's the forward rate alone, in the high-pressure limit, so a small molecule at a reactor's pressure can be far slower, and a surface far faster. The rates aren't checked against measurements, and an error of 10 kJ/mol changes one 8-fold at 300 °C. The methods share their entropies, whose error can be tenfold too, and isn't in the spread.", "200 °C": {"log10_of_the_rate_per_s": {"ωB97M-V": -15.5, "PBE0-D3(BJ)": -14.1, "r²SCAN-D4": -12.5, "ωB97M(2)": -17.1, "CCSD(T)": -16.5}, "spread_across_methods_in_powers_of_ten": 4.6, "in_ωB97M-V": {"set_by": "the products' parting", "ΔH_kJ_per_mol": 327, "log10_of_the_prefactor_of_exp(−ΔH/RT)_per_s": 20.6}}, "300 °C": {"log10_of_the_rate_per_s": {"ωB97M-V": -9.2, "PBE0-D3(BJ)": -8.0, "r²SCAN-D4": -6.7, "ωB97M(2)": -10.5, "CCSD(T)": -10.0}, "spread_across_methods_in_powers_of_ten": 3.8, "in_ωB97M-V": {"set_by": "the products' parting", "ΔH_kJ_per_mol": 326, "log10_of_the_prefactor_of_exp(−ΔH/RT)_per_s": 20.5}}, "400 °C": {"log10_of_the_rate_per_s": {"ωB97M-V": -4.7, "PBE0-D3(BJ)": -3.7, "r²SCAN-D4": -2.6, "ωB97M(2)": -5.8, "CCSD(T)": -5.4}, "spread_across_methods_in_powers_of_ten": 3.2, "in_ωB97M-V": {"set_by": "the products' parting", "ΔH_kJ_per_mol": 325, "log10_of_the_prefactor_of_exp(−ΔH/RT)_per_s": 20.5}}}, "species": [{"species": "SnCl3(iPr-amd)", "name": "trichloro(N,N'-diisopropylacetamidinato)tin", "formula": "C8H17Cl3N2Sn", "spin": "singlet", "starts_relaxed": {"by the learned potential": 32, "by DFT, until clearly higher": 1}, "in_PBE0-D3(BJ)": {"bonds_to_the_centre": [{"ligand": "Cl", "count": 2, "distances_Å": {"Sn–Cl": 2.335}, "bond_order": 0.77, "relaxed_force_constant_N_per_m": 199, "ligand's_intrinsic_charge_e": -0.39}, {"ligand": "Cl", "count": 1, "distances_Å": {"Sn–Cl": 2.357}, "bond_order": 0.73, "relaxed_force_constant_N_per_m": 188, "ligand's_intrinsic_charge_e": -0.41}, {"ligand": "iPr-amd", "count": 1, "binds": "by 2 of its 2 possible donor atoms", "distances_Å": {"Sn–N": [2.122, 2.196]}, "sum_of_those_bonds'_orders": 0.99, "ligand's_intrinsic_charge_e": -0.16}], "angles_degrees": {"Cl–Sn–Cl": [97, 99, 114], "Cl–Sn–N": [93, 95, 97, 116, 125, 157], "N–Sn–N": [61]}, "centre's_charge_e": {"intrinsic": 1.35, "Bader": 2.16}, "dipole_moment_D": 7.4, "highest_filled_level_eV": -6.99, "orbital_gap_eV": 5.28, "zero_point_energy_kJ_per_mol": 653.5, "entropy_at_298_K_J_per_mol_K": 605, "strongest_harmonic_infrared_bands_[cm⁻¹,km/mol]": [[375, 77], [1464, 83], [1537, 279], [1604, 325], [3135, 76]], "atoms_Å": "Sn 0.000 0.000 0.000; Cl 2.260 0.124 -0.572; Cl -0.978 2.060 0.452; Cl 0.321 -0.748 2.212; C -1.177 -3.705 0.517; C -2.098 -2.609 0.006; C -3.001 -2.064 1.102; N -1.331 -1.538 -0.603; C -1.395 -1.141 -1.873; C -2.229 -1.832 -2.895; N -0.652 -0.086 -2.096; C -0.381 0.537 -3.375; C 0.006 1.988 -3.152; C 0.703 -0.219 -4.131; H -0.558 -4.101 -0.290; H -1.760 -4.525 0.940; H -0.518 -3.316 1.295; H -2.735 -3.037 -0.776; H -2.405 -1.625 1.904; H -3.607 -2.865 1.529; H -3.670 -1.296 0.711; H -2.127 -1.367 -3.871; H -1.935 -2.880 -2.971; H -3.279 -1.804 -2.599; H -1.304 0.525 -3.969; H 0.178 2.481 -4.109; H -0.776 2.525 -2.616; H 0.926 2.051 -2.567; H 0.899 0.253 -5.095; H 0.412 -1.256 -4.312; H 1.627 -0.223 -3.551"}}, {"species": "SnCl3", "name": "tin trichloride", "formula": "Cl3Sn", "spin": "doublet", "⟨S²⟩_in_ωB97M-V": 0.755, "starts_relaxed": {"by the learned potential": 16, "by DFT, until clearly higher": 3}, "in_PBE0-D3(BJ)": {"bonds_to_the_centre": [{"ligand": "Cl", "count": 3, "distances_Å": {"Sn–Cl": 2.331}, "bond_order": 0.89, "relaxed_force_constant_N_per_m": 207, "ligand's_intrinsic_charge_e": -0.33}], "angles_degrees": {"Cl–Sn–Cl": [108]}, "centre's_charge_e": {"intrinsic": 1.0, "Bader": 1.58}, "centre's_intrinsic_spin_population": 0.59, "dipole_moment_D": 1.97, "highest_filled_level_eV": -7.72, "orbital_gap_eV": 2.65, "zero_point_energy_kJ_per_mol": 8.3, "entropy_at_298_K_J_per_mol_K": 348, "strongest_harmonic_infrared_bands_[cm⁻¹,km/mol]": [[118, 6], [345, 10], [366, 146]], "atoms_Å": "Sn 0.000 0.000 0.000; Cl -1.473 1.237 1.317; Cl 0.089 1.012 -2.099; Cl 2.119 0.175 0.958"}}, {"species": "iPr-amd", "name": "the neutral radical of the N,N'-diisopropylacetamidinato ligand", "formula": "C8H17N2", "smiles": "CC([N]C(C)C)=NC(C)C", "spin": "doublet", "⟨S²⟩_in_ωB97M-V": 0.785}], "run_times": ["search over shapes, conformers and spins, with the learned potential OrbMol-v2, 3 runs (4 to 31 atoms): 23 to 164 s each on 4 vCPUs (AMD EPYC).", "PBE0-D3(BJ) relaxations and vibrations, in the DFT code (31 atoms): 525 s on 16 vCPUs (AMD EPYC).", "single points in four functionals, with PBE0's charges and bond orders, in the DFT code (31 atoms): 238 s on 16 vCPUs (AMD EPYC).", "PBE0-D3(BJ) relaxations and vibrations, in the DFT code (4 atoms): 277 s on 4 vCPUs (AMD EPYC).", "single points in four functionals, with PBE0's charges and bond orders, in the DFT code (4 atoms): 46 s on 4 vCPUs (AMD EPYC).", "PBE0-D3(BJ) relaxations and vibrations, in the DFT code (27 atoms): 157 s on 8 vCPUs (AMD EPYC).", "single points in four functionals, with PBE0's charges and bond orders, in the DFT code (27 atoms): 99 s on 8 vCPUs (AMD EPYC).", "PBE0 single points without and with spin–orbit coupling, in the DFT code (31 atoms): 31 s on 16 vCPUs (AMD EPYC).", "CCSD(T) in a triple-zeta basis, and MP2 in a quadruple-zeta one, in the DFT code, 2 runs (27 to 31 atoms): 67 to 72 s each on one H200.", "PBE0 single points without and with spin–orbit coupling, in the DFT code (4 atoms): 43 s on 4 vCPUs (AMD EPYC).", "CCSD(T) in a triple-zeta basis, and MP2 in a quadruple-zeta one, in the DFT code (4 atoms): 57 s on 8 vCPUs (AMD EPYC).", "PBE0 single points without and with spin–orbit coupling, in the DFT code (27 atoms): 185 s on 8 vCPUs (AMD EPYC).", "PBE0-D3(BJ) single points of the two unrelaxed fragments, in the DFT code (27 atoms): 16 s on 8 vCPUs (AMD EPYC)."]}